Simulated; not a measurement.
{"formula": "Te", "space_group": "P3_121", "property": "an insulator's quasiparticle gap, as photoemission measures it", "method": {"name": "G₀W₀, starting from the crystal as relaxed in r²SCAN+rVV10", "program": "dft", "settings": {"start": "PBE"}, "as_run": ["G₀W₀ from PBE, by the DFT code, on the structure that r²SCAN+rVV10 relaxed in the DFT code, with the screening's full dependence on frequency and without spin–orbit coupling or phonons."], "by_quantity": ["band gap, least direct gap: G₀W₀ from PBE"], "in_general": "One step of many-body perturbation theory corrects a starting functional's band edges for screened exchange and correlation. Excitons, phonons and spin–orbit coupling, which usually lower absorption edges, are left out. Started from r²SCAN it averaged 0.1 eV above 24 simple solids' measured gaps, and started from HSE06 0.3, scattering by 0.2. From r²SCAN, shallow filled d levels left gaps too narrow, by 1.4 eV in CuCl and 0.5 in ZnO, probably partly because our basis is incomplete. The DFT code calculates the quasiparticle levels. Our own scripts extrapolate them in plane waves and k-points, interpolate the corrections onto the crystal's denser bands, and for heavy atoms may estimate spin–orbit coupling from its effect in r²SCAN.", "caveats": ["One step of GW depends on its start. From PBE it usually leaves gaps too narrow, most with shallow filled d levels, or where it more than doubles PBE's gap."]}, "notes": ["G₀W₀ from PBE, by the DFT code, on the structure that r²SCAN+rVV10 relaxed in the DFT code, with the screening's full dependence on frequency and without spin–orbit coupling or phonons."], "caution": "Some of these results are doubtful; see the notes after them.", "structure": {"cell": {"a": 4.466, "c": 5.949}, "sites": [["Te", "3a", 0.2649, 0, "1/3"]], "relaxed_in": "r²SCAN+rVV10", "starting_structure": "a measured one from the Crystallography Open Database"}, "values": {"band_gap_by_G₀W₀_from_PBE_in_eV": 0.4, "least_direct_gap_by_G₀W₀_from_PBE_in_eV": 0.43, "excess_of_the_least_direct_gap_over_the_band_gap_by_G₀W₀_from_PBE_in_eV": 0.03}, "notes_on_the_results": {"notes": ["Band gap by G₀W₀: 0.40 eV, indirect, from a point near k = (0.33, 0.33, 0.47) to H. At their nearest, the two edges' k-points lie 0.03 Å⁻¹ apart. The least direct gap is 0.43 eV, at H. Here k is in the reciprocal axes of the conventional cell.", "In PBE, G₀W₀'s two edge states lie 0.15 eV apart. With bare exact exchange in place of PBE's exchange and correlation they would lie 3.8 eV apart, so screening takes back 3.4 eV. The quasiparticles' weights Z are 0.72 at the top and 0.72 at the bottom.", "Convergence: 144 k-points, with the screening and the empty bands cut off at 100 eV, give an unconverged 0.39 eV. Extrapolating the mesh, from 72 and 144 points, changes that by −0.03 eV. Extrapolating the basis, by runs with harder PAW files and cutoffs of up to 400 eV on a coarser mesh, and by a remainder that is fitted to higher cutoffs in small cells, changes it by +0.04 eV. The numerical error is about ±0.06 eV, mostly from the basis.", "So narrow a gap in PBE screens too strongly, and one step of GW from it is unreliable. Spin–orbit coupling on Te can narrow the gap by tenths of an eV or more where its p or d states form a band edge, above all a degenerate one. It leaves r²SCAN with a least direct gap of 0.14 eV, too narrow to rule out an inversion of the bands, so its effect isn't estimated."], "on_the_method": {"caveats": ["So narrow a gap in PBE screens too strongly, and one step of GW from it is unreliable. Spin–orbit coupling on Te can narrow the gap by tenths of an eV or more where its p or d states form a band edge, above all a degenerate one. It leaves r²SCAN with a least direct gap of 0.14 eV, too narrow to rule out an inversion of the bands, so its effect isn't estimated.", "The numerical error is about ±0.06 eV, mostly from the basis."], "uncertainty_of_the_calculation": {"band gap": "0.06 eV"}}}, "run_times": {"this_calculation": ["G₀W₀@PBE quasiparticle energies with their ground state, 6 runs (3 atoms): from 11 s (6 k-points, 257 bands, 100 eV screening cutoff) to 22 min (6 k-points, 1,890 bands, 400 eV screening cutoff) on 4 vCPUs, summing to 33 min.", "r²SCAN+rVV10 single point with band energies (3 atoms, 288 k-points, bands at 24 k-points): 6 s on 4 vCPUs (Intel Xeon Platinum 8488C).", "r²SCAN single point, 2 runs (3 atoms): 4 s (100 k-points) and 4 s (525 k-points) on 4 vCPUs.", "r²SCAN single point with band energies, 5 runs (3 atoms, 288 k-points): from 4 s (bands at 5 k-points) to 12 s (bands at 132 k-points) on 4 vCPUs, summing to 40 s.", "r²SCAN+SOC single point with band energies (3 atoms, 144 k-points, with a search for the band edges over many further k-points): 11 s on 4 vCPUs (AMD EPYC 9R45).", "Together these used 2.3 vCPU-hours."]}}